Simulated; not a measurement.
{"formula": "FrTl4Cl5", "space_group": "Immm", "property": "refractive index and optical absorption", "method": {"name": "r²SCAN+rVV10 by independent particles, moved to HSE06's gap, without excitons, local fields, phonons or spin–orbit coupling", "program": "dft", "known_error": "In our tests on 54 crystals with direct gaps over 1.2 eV, it missed the refractive index measured below the gap by 3% on average, while Abbe numbers were about a quarter too high, and absorption near the edge was often only half the measured."}, "notes": ["If p, d or f levels of Tl form a band edge, spin–orbit coupling mixes them, which can shrink the spread between polarisations.", "The onsets share the error of HSE06's gap. In our tests on ten halides of Tl or Pb, HSE06 without spin–orbit coupling missed the measured gap by 0.3 eV on average, either way.", "In our tests on five halides of Tl or Pb, HSE06's gap with the coupling was 0.4 to 1.0 eV narrower than the measured one.", "Coordinates of k are in the reciprocal axes of the conventional cell.", "The remaining notes are on the crystal's structure and ground state.", "Nearly all the compounds of Fr from which the hull is built are copies of like elements' compounds, so a missing competing phase is likelier than usual.", "Without spin–orbit coupling, the gap in r²SCAN+rVV10 of a halide of Tl or Pb is typically about 10% too narrow.", "With spin–orbit coupling a gap in r²SCAN+rVV10 is usually too narrow, so it needn't be nearer the real one than the gap without."], "caution": "Some of these results are doubtful; see the notes after them.", "values": {"refractive_index_at_long_wavelengths": 1.97, "electronic_permittivity": 3.89, "refractive_index_at_589_nm": 2.04, "refractive_index_at_589_nm_by_polarisation": {"along a": 2.05, "along b": 2.03, "along c": 2.04}, "birefringence_at_long_wavelengths": 0.021, "birefringence_at_589_nm": 0.022, "abbe_number": 18, "onset_of_direct_absorption_at_1_per_μm_eV": 3.67, "onset_above_band_gap_eV": 0.1, "onset_of_direct_absorption_at_10_per_μm_eV": 4.25, "direct_absorption_at_589_nm_per_μm": 0, "efficiency_of_an_ideal_solar_cell_0.5_μm_thick_by_direct_absorption_percent": 0.6}, "structure": {"cell": {"a": 4.566, "b": 6.54, "c": 23.036}, "sites": [["Fr", "2a", 0, 0, 0], ["Tl", "4i", 0, 0, 0.207], ["Tl", "4i", 0, 0, 0.3984], ["Cl", "2d", 0.5, 0, 0.5], ["Cl", "4j", 0.5, 0, 0.1146], ["Cl", "4j", 0.5, 0, 0.3061]], "relaxed_in": "r²SCAN+rVV10", "starting_structure": "a guess, made by putting other elements into another crystal's structure, with its cell estimated from like compounds, by learned potentials and a fit to DFT's volumes"}, "ground_state": {"method": "r²SCAN+rVV10", "program": "dft", "energy_above_hull_meV_per_atom": 52, "magnetic_order": "none"}, "notes_on_the_results": {"notes": ["Every transition is moved up by 0.54 eV, which makes the least direct gap 3.63 eV, as in HSE06. The band gap in HSE06 is 3.57 eV, and without phonons nothing is absorbed between the two.", "The transition across r²SCAN+rVV10's least direct gap, at a point near k = (0, 0.46, 1), is allowed: its Kane energy 2|p|²/m is 1.03 eV, as a mean over polarisations (0.00 along a, 0.00 along b and 3.1 along c).", "Some polarisation reaches 1 per μm at 3.64 eV, and at 3.73 eV all of them do, a spread of 0.09 eV. By axis, it is first reached at 3.68 eV along a, 3.73 eV along b and 3.64 eV along c.", "Up to 11 eV, the mean ε₂, smoothed by 0.1 eV, has peaks of 6.8 at 6.5 eV and 3.8 at 7.9 eV.", "Spin–orbit coupling, which is left out, narrows the least direct gap by 0.23 eV, and may move the onsets by as much."]}, "run_times": {"this_property": ["HSE06 single point with band energies (10 atoms, 15 k-points, bands at 8 k-points): 8 s on 16 vCPUs (AMD EPYC).", "r²SCAN+rVV10 single point with independent-particle optics, 2 runs (10 atoms, 64 k-points): 51 s (1 k-point for the optics, 25 empty bands) and 4.9 min (60 empty bands, k·p interpolation between the k-points) on 4 vCPUs (Intel Xeon).", "Together these used 25 vCPU-minutes."]}}